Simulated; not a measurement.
{"formula": "CuGaRhO4", "space_group": "P4_122", "property": "Bader charges", "method": {"name": "r²SCAN+U (U = 3 eV on Cu), with Bader's analysis of the density", "program": "our DFT code", "known_error": "In our tests on over 100 crystals, our DFT code's and VASP's mean charges of an element differed by 0.01 e in the median, and by about 0.3 e at most, in perchlorates, where our DFT code's match a calculation with all the electrons."}, "notes": ["Sites are numbered by element in the order of the structure's list, and are given only where an element's atoms differ by 0.05 e or more.", "A Bader charge is not an oxidation state: in a salt it's usually smaller, and in an alloy it also counts how the atoms share the space.", "Our own script averages the atoms' charges, and gives any maximum of the density on a bond between two like atoms of a non-metal or metalloid to those atoms.", "The remaining notes are on the crystal's structure and ground state.", "In our tests on ten oxides and oxychlorides of divalent Cu, the gap in r²SCAN with a U missed measured ones by 0.4 eV on average, and was from 1.0 too narrow to 0.4 too wide.", "r²SCAN+U can choose the wrong magnetic order, or give one to a crystal that really has none.", "Where Cu is beyond divalent, the gap and the moments can be false: r²SCAN with a U gave both to LaCuO₃, whose films are paramagnetic metals (Wang et al., arXiv:2504.07369, 2025)."], "caution": "The crystal's structure or ground state is in some doubt; see the notes after the results.", "values": {"mean_charges_e": {"Cu": 1.16, "Ga": 1.97, "Rh": 1.39, "O": -1.13}, "charges_of_unlike_sites_e": {"O1": -1.18, "O2": -1.08}, "mean_basin_volumes_Å3": {"Cu": 11.3, "Ga": 6.9, "Rh": 11.4, "O": 11.0}}, "structure": {"cell": {"a": 6.106, "c": 7.922}, "sites": [["Cu", "4c", 0.252, 0.252, 0.375], ["Ga", "4a", 0, 0.2458, 0], ["Rh", "4b", 0.5, 0.247, 0], ["O", "8d", 0.0318, 0.245, 0.7499], ["O", "8d", 0.2445, 0.462, 1.0049]], "relaxed_in": "r²SCAN+U (U = 3 eV on Cu)", "starting_structure": "a calculated one from the Open Quantum Materials Database"}, "ground_state": {"method": "r²SCAN+U", "program": "our DFT code", "energy_above_hull_meV_per_atom": 25, "magnetic_order": "ferromagnetic", "kind_of_order_is_decided_in_this_method": false}, "notes_on_the_results": {"notes": ["The remaining notes are on the crystal's structure and ground state.", "The magnetic order is undecided, since the lowest states are too close to rank with confidence.", "The gap depends on the order: in r²SCAN+U and on the same k-points, another state, with opposed spins and no net moment, has a gap that is 0.18 eV wider."]}, "run_times": {"this_property": ["Our DFT code, r²SCAN+U single point with Bader charges (28 atoms, 180 k-points, spin-polarised): 78 s on 16 vCPUs (AMD EPYC)."]}}